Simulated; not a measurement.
{"formula": "Nb2CS", "space_group": "P6_3/mmc", "property": "Raman spectrum", "method": {"name": "harmonic modes at Γ, from force constants by perturbation theory in r²SCAN", "program": "The DFT code, with our own scripts for the modes and their symmetries", "known_error": "In our tests on 8 metals, half of 23 measured Raman lines were met within 2.1%, but three were 13 to 15% off."}, "notes": ["The lines' areas aren't calculated.", "The k-points can move a metal's low modes far: in our tests a denser mesh raised one by half in one metal, and made a large imaginary one real in another."], "caution": "Some of these results are doubtful; see the notes after them.", "values": {"lines_allowed_by_symmetry": 4, "strongest_line_cm-1": null, "strongest_line_percent_of_area": null, "strongest_line_efficiency_1e-9_per_cm_per_sr": null, "total_efficiency_1e-9_per_cm_per_sr": null, "lines": [{"frequency_cm-1": 162, "symmetry": "E2g", "kinetic_energy_and_motion": "Nb 78%, S 22%"}, {"frequency_cm-1": 192, "symmetry": "E1g", "kinetic_energy_and_motion": "Nb 100%"}, {"frequency_cm-1": 257, "symmetry": "E2g", "kinetic_energy_and_motion": "S 78%, Nb 22%"}, {"frequency_cm-1": 269, "symmetry": "A1g", "kinetic_energy_and_motion": "Nb 100%"}], "optical_modes_by_where_symmetry_allows_them": {"Raman": "A1g + E1g + 2E2g", "infrared": "2A2u + 2E1u", "neither Raman nor infrared": "2B1g + 2B2u + 2E2u"}}, "structure": {"cell": {"a": 3.325, "c": 11.542}, "sites": [["Nb", "4f", "1/3", "2/3", 0.5941], ["C", "2a", 0, 0, 0], ["S", "2c", "1/3", "2/3", 0.25]], "relaxed_in": "r²SCAN", "starting_structure": "a calculated one from the Materials Project"}, "ground_state": {"method": "r²SCAN", "program": "dft", "energy_above_hull_meV_per_atom": 18, "magnetic_order": "none"}, "notes_on_the_results": {"notes": ["In r²SCAN the crystal has no gap, so any laser would be in resonance.", "A separate calculation of its harmonic spectrum, by frozen waves, found no imaginary mode at its own wavevectors."]}, "run_times": {"this_property": ["r²SCAN DFPT Γ-point phonons with their ground state (8 atoms, 1,125 k-points): 2.8 min on 16 vCPUs (AMD EPYC)."]}}